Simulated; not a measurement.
{"property": "capture of carriers at a defect's level", "host": "zinc-blende GaAs", "formula": "GaAs", "space_group": "F-43m", "defect": "N on a site of As next to O on a site of As", "symbol": "N_As–O_As", "level": "(0/-1)", "series": ["Capture at the levels of N_As–O_As in zinc-blende GaAs", "Capture at the (0/-1) level of N_As in zinc-blende GaAs, alone and with a neighbouring defect", "Capture at the (0/-1) level of O_As in zinc-blende GaAs, alone and with a neighbouring defect"], "method": "Every value is calculated by DFT, and not measured, in our plane-wave PAW DFT code. Each is under its method's name: the screened hybrid HSE06; DD-r²SCAN, which is r²SCAN with a share of 1/ε∞ = 0.086 of unscreened exact exchange; the middle-range hybrid HISS; or plain r²SCAN, whose gap is too narrow. The cell has 216 sites, on r²SCAN's lattice, with one mean-value k-point and smooth cutoffs centred on 510 eV (HSE06 and HISS) and 540 eV (DD-r²SCAN and r²SCAN). The defect's runs and the band edges take large frozen cores for As. Each charge's start came from a search of many sites, shapes and spins in r²SCAN and HSE06, on an earlier build. HSE06 relaxed those starts. To find two states that a downhill path joins, one charge's structure is then given the other charge and relaxed. Each method relaxed both states at those spins, and followed each along the line through the minima, with closed shells kept unpolarised. Lower electronic states were searched for at both minima's structures, and not at the other points. The points take a looser SCF tolerance than the default, which moved a test's energy by under 0.2 meV. Where the carrier leaves its orbital on the defect, the difference of the two curves is extended as a straight line. Levels have Kumagai and Oba's correction (Phys. Rev. B 89, 195205), and count from that method's own band edges. The ions beyond the cell are added, as a second vibration that a point charge displaces, to the relaxation energies, Huang–Rhys factors, light, barriers and cross-sections. Cross-sections follow Alkauskas, Yan and Van de Walle (Phys. Rev. B 90, 075202), on each method's anharmonic curves. All take HSE06's electron–phonon coupling with the bands within 26 meV of the edge, uncorrected for the cell's charge, and a point charge's Sommerfeld factor at HSE06's harmonic mean mass. That analysis is by our own code. There is no spin–orbit coupling, dispersion term, vibrational entropy or narrowing of the gap by vibrations.", "lab_check": {"result": "This kind missed most of the marks that were set before it was compared with measurements. Only its levels passed. The figures are HSE06's, mostly for Si, Ge and GaN, and no gate oxide or silicon nitride was checked.", "levels": "Passed in HSE06 and DD-r²SCAN, and missed in the other two. 55 of 57 were found, and missed by 0.13 eV on average (10% of the gap), and by up to 0.67. DD-r²SCAN's missed by 0.13, HISS's by 0.18 and r²SCAN's by 0.28. Differences within a host missed by 0.14 eV, which is 90% of their mean size, though those over 0.2 eV had the right sign in 93% of pairs. The only three in oxides (Ga₂O₃ and ZnO) were all about 0.4 eV too shallow (34 to 71% of their depth). HSE06's gaps of GaN and AlN are 8% too narrow, and the other hybrids' 5 to 16% too wide. Oxides' gaps may be further off.", "relaxation_energies": "Missed. 20 were too large by 0.17 eV on average (53% of the measured mean), as an offset and not a factor, and the other hybrids' were larger still. In GaN about 0.07 eV of that comes from how the measured ones are defined. Changes within a host were good to 28%, and those over 0.1 eV had the right sign in 96% of pairs. Ten phonon energies were 37% too low, largely as they leave out the ions beyond the cell.", "light": "Missed. All 16 energies were too low, by 0.45 eV on average (17%; DD-r²SCAN's missed by 12% and HISS's by 11%) and by up to 1.3 in ZnO, though changes over 0.2 eV within a host all had the right sign. Ten widths in GaN were within 11% on average, but their order was unreliable.", "cross_sections": "Missed badly. 30 of 44 got a value. The 16 that release under three times their relaxation energy were off by a median factor of 10, and by up to 10⁵. The other 14 were off by a median factor of about 6,000, and by up to 10¹⁰ or more, nearly all too low, as were all 7 at attractive centres.", "barriers": "Missed. The cross-sections' own had a value for only 11, which missed by 0.02 eV on average, or as much as their size. Of the 16 classical barriers on the curves, 8 were under 0.1 eV, and the rest were 0.12 to 2.3 eV. So a high barrier or a small cross-section here doesn't show that the real capture is slow."}, "known_error": "A random sample, of 69 levels of 25 defects, was repeated in HSE06 in a cell about twice as large, at one k-point. In gaps over 2 eV the levels moved by 0.3% of the gap on average, the relaxation energies by 1.5% of their mean and the barriers by 5% of theirs. In narrower gaps those were 1.3%, 7% and 27%, the last mostly in a few cases. Cross-sections typically moved under twofold, but at worst by over 10⁵ (in Ge). By the later, fuller set of those repeats, about one in nine distances between the minima, and one in seven Huang–Rhys factors, moved by 10% or more. Searching 26 crossings in all coordinates changed their barriers by about 20% of their mean, and lowered 5 by over 0.1 eV. In a small cell, VASP's HSE06 repeated 172 sums of the two relaxation energies to 0.3% of their mean in the wider gaps, and to 0.5% in the narrower. In one more it ended in another electronic state, and was 55% higher. A barrier that rests on an extended curve is rough. Searching 61 defects again, with three times the random moves, found a lower state at 7 of their 183 stable charges (4%).", "definitions": "Q is the mass-weighted distance along the straight line from the higher charge's minimum (x = 0) to the lower's (x = 1). A charge's relaxation energy is its energy at the other's structure above its own minimum. Its phonon energy is from the cell's curvature along Q about that minimum, and its Huang–Rhys factor counts the phonons in its relaxation. A barrier on the curves is the least classical energy at which the two states meet, with the carrier at its band's edge. Tunnelling or a crossing off the line can make a real activation energy far lower, and a repulsive centre's field adds to it. Marcus's is (released − λ)²/4λ, for the mean relaxation energy λ, where the two are within twofold. A capture is inverted if it releases more than the final charge's relaxation energy. Light's energies are vertical ones, between the level and that band's edge. They're given where they lie in the gap and both charges keep the carrier on the defect, and don't show that it glows. A width is at half height, for a Gaussian. It takes one vibration along the line for all those in the cell, and so is narrower than they would give wherever soft and stiff ones both take part. A cross-section is for direct capture by many phonons alone, into one final structure, and is the coefficient over √(3kT/m), with the density-of-states mass. It leaves out capture through excited or hydrogen-like states, other vibrations, Auger capture and light, so a real one can be far larger. The carrier is taken to be in its band, though many oxides trap holes by themselves. A host's atom between the sites, with an empty site beside it, has sometimes just swung aside by about 1 Å, with its bonds whole. A small v is a vacancy.", "notes_with_values_in_HSE06_unless_they_name_another_method": ["Some of these results are doubtful; see the notes after them."], "band_gap_eV": {"HSE06": 1.35, "DD-r²SCAN": 1.35, "HISS": 1.72, "r²SCAN": 0.96}, "level_above_valence_band_eV": {"HSE06": 0.95, "DD-r²SCAN": 0.99, "HISS": 1.2, "r²SCAN": 0.76}, "distance_between_the_minima_u½Å": {"HSE06": 4.06, "DD-r²SCAN": 3.87, "HISS": 3.99, "r²SCAN": 3.82}, "longest_move_of_an_atom_Å": {"HSE06": 0.42, "DD-r²SCAN": 0.4, "HISS": 0.42, "r²SCAN": 0.39}, "part_of_each_relaxation_energy_from_ions_beyond_the_cell_eV": 0.01, "states": [{"charge": 0, "net_spin_μB": 1, "structure_in_HSE06": "One N lies on a 4-fold site of As, with 4 Ga at 2.02 to 2.06 Å. One O lies 0.61 Å from a 4-fold site of As, with 3 Ga at 1.98 to 1.99 Å. Those two atoms are 4.71 Å apart.", "relaxation_energy_eV": {"HSE06": 0.49, "DD-r²SCAN": 0.47, "HISS": 0.57, "r²SCAN": 0.42}, "phonon_energy_meV": {"HSE06": 16, "DD-r²SCAN": 16, "HISS": 17, "r²SCAN": 15}, "Huang_Rhys_factor": {"HSE06": 31.0, "DD-r²SCAN": 29.0, "HISS": 32.0, "r²SCAN": 27.0}}, {"charge": -1, "net_spin_μB": 0, "structure_in_HSE06": "One N lies on a 4-fold site of As, with 4 Ga at 1.98 to 2.19 Å. One O lies 0.74 Å from a 4-fold site of As, with 3 Ga at 1.95 to 1.99 Å. Those two atoms are 4.89 Å apart.", "relaxation_energy_eV": {"HSE06": 0.41, "DD-r²SCAN": 0.38, "HISS": 0.47, "r²SCAN": 0.33}, "phonon_energy_meV": {"HSE06": 15, "DD-r²SCAN": 15, "HISS": 16, "r²SCAN": 15}, "Huang_Rhys_factor": {"HSE06": 27.0, "DD-r²SCAN": 24.0, "HISS": 28.0, "r²SCAN": 22.0}}], "electron_capture": {"reaction": "N_As–O_As(0) + e⁻ → N_As–O_As(-1)", "centre": "neutral", "energy_released_eV": {"HSE06": 0.4, "DD-r²SCAN": 0.36, "HISS": 0.52, "r²SCAN": 0.2}, "barrier_on_the_curves_eV": {"HSE06": 0.0, "DD-r²SCAN": 0.0, "HISS": 0.0, "r²SCAN": 0.02}, "Marcus's_barrier_eV": {"HSE06": 0.0, "DD-r²SCAN": 0.0, "HISS": 0.0, "r²SCAN": 0.02}, "emitted_light_eV": {"HISS": 0.05}, "absorbed_light_that_frees_the_carrier_eV": {"HSE06": 0.88, "DD-r²SCAN": 0.83, "HISS": 1.09, "r²SCAN": 0.62}, "direct_multiphonon_cross_section_at_300_K_cm²": {"HSE06": 2.3e-13, "DD-r²SCAN": 2.1e-13, "HISS": 2.4e-13, "r²SCAN": 6.9e-14}, "its_range_among_the_hybrids_in_decades": 0.1, "in_HSE06": {"coupling_eV_per_u½Å": 0.066, "coupling_taken_at": "N_As–O_As(-1)", "Sommerfeld_factor_at_300_K": 1.0, "coefficient_at_300_K_cm³_per_s": 1.1e-05, "cross_section_cm²": {"150 K": 4.4e-13, "450 K": 1.5e-13}, "its_activation_energy_near_300_K_eV": -0.03}}, "hole_capture": {"reaction": "N_As–O_As(-1) + h⁺ → N_As–O_As(0)", "centre": "attractive", "energy_released_eV": {"HSE06": 0.95, "DD-r²SCAN": 0.99, "HISS": 1.2, "r²SCAN": 0.76}, "barrier_rests_on_an_extended_curve_in": "HSE06, DD-r²SCAN, HISS and r²SCAN", "barrier_on_the_curves_eV": {"HSE06": 0.12, "DD-r²SCAN": 0.15, "HISS": 0.23, "r²SCAN": 0.07}, "Marcus's_barrier_eV": {"HSE06": 0.14, "DD-r²SCAN": 0.19, "HISS": 0.23, "r²SCAN": 0.1}, "emitted_light_eV": {"HSE06": 0.47, "DD-r²SCAN": 0.52, "HISS": 0.63, "r²SCAN": 0.34}, "its_width_at_0_K_eV": {"HSE06": 0.2, "DD-r²SCAN": 0.2, "HISS": 0.23, "r²SCAN": 0.19}, "absorbed_light_that_frees_the_carrier_eV": {"HISS": 1.67}, "doubts_on_the_cross_section": "An attractive centre often captures much faster through its hydrogen-like states.", "direct_multiphonon_cross_section_at_300_K_cm²": {"HSE06": 1.4e-15, "DD-r²SCAN": 6.3e-16, "HISS": 6e-17, "r²SCAN": 5.4e-15}, "its_range_among_the_hybrids_in_decades": 1.4, "in_HSE06": {"coupling_eV_per_u½Å": 0.027, "coupling_taken_at": "N_As–O_As(-1)", "Sommerfeld_factor_at_300_K": 4.5, "coefficient_at_300_K_cm³_per_s": 2.1e-08, "cross_section_cm²": {"150 K": 1.6e-16, "450 K": 3.1e-15}, "its_activation_energy_near_300_K_eV": 0.06}}, "agreement_between_methods": {"the_level_lies": {"in the gap's upper half": "HSE06, DD-r²SCAN, HISS and r²SCAN"}, "the_lower_barrier_on_the_curves_is": {"the electron's": "HSE06, DD-r²SCAN, HISS and r²SCAN"}, "the_electron's_capture_is": {"not inverted": "HSE06, DD-r²SCAN and r²SCAN", "inverted": "HISS"}, "the_hole's_capture_is": {"inverted": "HSE06, DD-r²SCAN, HISS and r²SCAN"}, "range_of_λ_among_the_hybrids_as_percent_of_its_mean": 20}, "atoms_in_HSE06": {"orbital_that_takes_the_carrier": "By Löwdin's projections at x = 0.5 and one k-point, which can make like atoms differ, it has 37% on Ga7 (mostly p), 6% on N1 (mostly p), 6% on As2 (mostly p) and 6% on As1 (mostly p), and 10% on the half of the atoms that is furthest from the defect.", "bonds_and_near_distances_that_change_most_Å_from_0_to_-1": ["Ga7–As2 2.553 → 2.711", "Ga7–As1 2.553 → 2.711", "Ga7–N1 2.057 → 2.193", "Ga4–N1 2.024 → 1.978", "Ga6–N1 2.042 → 2.005", "Ga5–N1 2.042 → 2.005"], "columns": "atom | place at x = 0, in Å from the defect's middle | move to x = 1, in Å | moments at x = 0 and 1, in μB | Bader charges likewise", "nearest_atoms": ["N1 | -1.66 1.66 0.15 | -0.04 0.04 -0.07 | 0.08 0.00 | -1.56 -1.57", "O1 | 1.66 -1.66 -0.15 | 0.09 -0.09 -0.02 | 0.04 0.00 | -1.32 -1.32", "Ga1 | 2.62 -2.62 1.29 | 0.03 -0.03 0.02 | 0.01 0.00 | 1.09 1.10", "Ga2 | 0.17 -2.57 -1.10 | -0.01 0.04 0.04 | 0.02 0.00 | 1.07 1.07", "Ga3 | 2.57 -0.17 -1.10 | -0.04 0.01 0.04 | 0.02 0.00 | 1.07 1.07", "Ga4 | -2.81 2.81 1.36 | 0.02 -0.02 -0.03 | 0.02 0.00 | 1.04 1.07", "Ga5 | -0.39 2.76 -1.02 | -0.03 0.01 -0.02 | 0.01 0.00 | 1.03 1.05", "Ga6 | -2.76 0.39 -1.02 | -0.01 0.03 -0.02 | 0.01 0.00 | 1.03 1.05", "Ga7 | -0.43 0.43 1.24 | 0.17 -0.17 -0.35 | 0.38 0.00 | 0.78 0.55", "As1 | 1.17 1.53 2.90 | -0.04 -0.06 -0.02 | 0.07 0.00 | -0.81 -0.80", "As2 | -1.53 -1.17 2.90 | 0.06 0.04 -0.02 | 0.07 0.00 | -0.81 -0.80"]}, "curves_in_HSE06": {"columns": "x | Q in u½Å | the cell's energy in eV above its own minimum, of N_As–O_As(0) | of N_As–O_As(-1). Brackets mark a point that the curve leaves out, as one charge's electrons are changing their state there or before it, and a dash one that wasn't obtained.", "points": ["-2.60 | -10.58 | (1.436) | –", "-1.89 | -7.67 | (0.807) | –", "-1.17 | -4.76 | 0.502 | (1.213)", "-0.53 | -2.17 | 0.130 | (0.793)", "0.00 | 0.00 | 0.000 | 0.391", "0.25 | 1.02 | 0.030 | 0.231", "0.50 | 2.03 | 0.122 | 0.107", "0.75 | 3.05 | 0.271 | 0.027", "1.00 | 4.06 | 0.472 | 0.000", "1.57 | 6.37 | (1.056) | 0.145", "2.16 | 8.77 | (1.545) | 0.591", "2.80 | 11.37 | – | 1.384", "3.50 | 14.21 | – | 2.613"]}, "host_crystal": {"primitive_cell_Å": ["2.8340 -2.8341 0.0000", "-2.8340 0.0000 -2.8340", "2.8340 2.8341 0.0000"], "supercell_matrix": [[3, 6, 3], [3, 0, 3], [3, 0, -3]], "nearest_image_Å": 17, "means_over_directions_in_r²SCAN": {"optical_permittivity": 11.67, "static_permittivity": 13.6, "mean_longitudinal_optical_phonon_meV": 36}, "masses_of_one_band_and_valley_in_HSE06": {"electron": {"density_of_states": 0.061, "harmonic_mean": 0.061}, "hole": {"density_of_states": 0.58, "harmonic_mean": 0.13}}}, "notes_on_the_results": {"notes_with_values_in_HSE06_unless_they_name_another_method": ["N_As–O_As(0) is never the lowest charge (a negative U), by at least 0.04 eV: +1 and -1 are equal at 0.88 eV from the valence band's edge.", "This N_As–O_As(-1) lies 0.11 eV above the lowest that was found at that charge, though at one k-point that may only reflect how it's turned. The level between the two charges' lowest states is at 0.84 eV from the valence band's edge.", "When the lowest N_As–O_As(-1) was given a hole, a carrier stayed spread over the cell as it relaxed.", "In this host bonds that should be equal can come out slightly unequal. "]}, "run_times": ["HSE06 relaxation and search for lower electronic states in our DFT code, 4 runs (216 atoms): 53 to 74 s each on one H100.", "HSE06 in our DFT code: both charges' relaxations, the points of both curves, and the searches for lower electronic states (216 atoms): 492 s on one H100.", "HSE06 relaxation of the perfect supercell, and band edges in the primitive cell, in our DFT code (216 atoms): 16 s on one H100.", "HSE06 electron–phonon couplings with the band edges in our DFT code (216 atoms): 487 s on one H100.", "DD-r²SCAN in our DFT code: both charges' relaxations, the points of both curves, and the searches for lower electronic states (216 atoms): 582 s on one H100.", "DD-r²SCAN relaxation of the perfect supercell, and band edges in the primitive cell, in our DFT code (216 atoms): 33 s on one H100.", "HISS in our DFT code: both charges' relaxations, the points of both curves, and the searches for lower electronic states (216 atoms): 547 s on one H100.", "HISS relaxation of the perfect supercell, and band edges in the primitive cell, in our DFT code (216 atoms): 32 s on one H100.", "r²SCAN in our DFT code: both charges' relaxations, the points of both curves, and the searches for lower electronic states (216 atoms): 4,352 s on 32 vCPUs (Intel Xeon Platinum 8488C).", "r²SCAN relaxation of the perfect supercell, and band edges in the primitive cell, in our DFT code (216 atoms): 182 s on 32 vCPUs (Intel Xeon)."]}